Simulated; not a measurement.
{"formula": "CaCo3(P2O7)2", "space_group": "P2_1/c", "property": "surface energy and band edges", "of": {"face": "(1 0 -1)", "termination": "half a plane of O, with Co at 0.13 Å, O (out of PO) at 0.37 Å, O at 0.93 Å, P (out of PO) at 1.15 Å, half a plane of O at 1.44 Å and O at 1.55 Å beneath it as cut"}, "method": {"name": "r²SCAN+U (U = 2.3 eV on Co) on a slab, with HSE06 for the band edges that are marked so", "program": "dft", "known_error": "Magnets with a gap are untested, and on ten faces of other crystals ionisation energies were on average 0.8 eV too low in r²SCAN and 0.4 eV off in HSE06, and up to 1.7 and 1.1 too low. No slab in those tests had a U."}, "notes": ["The slab was started in the crystal's magnetic order, and no other was tried at the face.", "The band edges are the crystal's own, and leave out the face's states in the gap.", "The moments are sizes, for each element's outermost atoms, however deep those lie. Each is within a sphere whose radius is about 0.4 of its atom's shortest bond, so a change in that bond at the face changes the value by that alone.", "The cut isn't flat, but goes round some atoms.", "The cut breaks 13.6 Co–O (2.07 to 2.17 Å) and 5.4 Ca–O (2.57 to 2.69 Å) bonds per nm², for the two new faces together.", "The slab is bare and stoichiometric. A learned potential (PET-OMat) chose its cut and starting positions, from which r²SCAN+U relaxed it, with its middle held. A reconstruction may have been missed.", "The remaining notes are on the crystal's structure and ground state.", "In our tests on oxides, the gap in r²SCAN with a U missed measured ones by 0.5 eV on average, and was about as often too wide as too narrow.", "r²SCAN+U can choose the wrong magnetic order, or give one to a crystal that really has none."], "caution": "Some of these results are doubtful; see the notes after them.", "values": {"surface_energy_J_per_m2": 0.87, "ionisation_energy_eV": 7.13, "electron_affinity_eV": 3.57, "ionisation_energy_hse06_eV": 7.67, "electron_affinity_hse06_eV": 2.98, "gap_at_face_eV": 3.18, "filled_surface_states_above_valence_top_eV": 0.24, "empty_surface_states_below_conduction_bottom_eV": 0.13, "tensile_surface_stress_averaged_over_directions_N_per_m": 0.5, "outer_atoms_move_out_from_slab_middle_A": {"O": 0.17}, "moment_within_spheres_of_topmost_atoms_μB": {"Co": 2.43}, "their_moment_within_spheres_in_the_crystal_μB": {"Co": 2.64}}, "structure": {"cell": {"a": 7.375, "b": 7.649, "c": 9.469, "beta": 111.85}, "sites": [["Ca", "2a", 0, 0, 0], ["Co", "2b", 0.5, 0, 0], ["Co", "4e", 0.3128, 0.1275, 0.4743], ["P", "4e", 0.0969, 0.0655, 0.7041], ["P", "4e", 0.3796, 0.7044, 0.1917], ["O", "4e", 0.1074, 0.5238, 0.804], ["O", "4e", 0.1194, 0.1925, 0.5893], ["O", "4e", 0.1743, 0.6219, 0.1759], ["O", "4e", 0.2236, 0.118, 0.8692], ["O", "4e", 0.3289, 0.6226, 0.6078], ["O", "4e", 0.4711, 0.5789, 0.1128], ["O", "4e", 0.4912, 0.713, 0.3629]], "relaxed_in": "r²SCAN+U (U = 2.3 eV on Co)", "starting_structure": "a calculated one from the Materials Project", "slab": {"atoms": 132, "thickness_A": 20.3, "surface_cell": {"a": 7.65, "b": 9.6, "gamma": 90.0}}}, "ground_state": {"method": "r²SCAN+U", "program": "dft", "energy_above_hull_meV_per_atom": 0, "magnetic_order": "antiferromagnetic"}, "notes_on_the_results": {"notes": ["In HSE06 the crystal and the slab may have their open shells in different states, so its band edges are less sure.", "In the slab's middle, the orbitals that have a U started from the crystal's own filling. Near its faces they went on from a thinner slab's, which had started from that too. The free atoms were slightly shaken. Some or all of the outer Co ions ended in another filling than the crystal's. The outer ions' other fillings weren't searched, and one may lie lower."]}, "run_times": {"this_property": ["The learned potential PET-OMat, first guess at the structure, which DFT may not use (44 atoms): 12 s on 4 vCPUs (Intel Xeon).", "The learned potential PET-OMat, screening and relaxations of candidate slabs, 4 runs: from 4.2 min (at most 96 atoms, 1 face) to 14 min (at most 200 atoms, 8 faces) on 16 vCPUs (AMD EPYC), summing to 31 min.", "r²SCAN+U relaxation in a fixed cell, 8 runs (spin-polarised): from 1.9 min (44 atoms, 36 k-points, 6 steps) to 8.3 min (132 atoms, 6 k-points, cell with vacuum, 7 steps) on 16 vCPUs (AMD EPYC), summing to 40 min.", "r²SCAN+U single point, 10 runs (spin-polarised): from 29 s (44 atoms, 36 k-points) to 4.0 min (132 atoms, 9 k-points, cell with vacuum) on 16 vCPUs (AMD EPYC), summing to 17 min.", "r²SCAN+U single point with band energies, 4 runs (spin-polarised): from 18 s (44 atoms, 12 k-points, bands at 1 k-point) to 7.8 min (132 atoms, 9 k-points, bands at 17 k-points, cell with vacuum) on 16 vCPUs (AMD EPYC), summing to 15 min.", "HSE06 single point with band energies (44 atoms, 12 k-points, bands at 3 k-points, spin-polarised): 2.6 min on 16 vCPUs (AMD EPYC).", "HSE06 single point, 2 runs (88 atoms, 4 k-points, spin-polarised, cell with vacuum): 4.5 h each on 32 vCPUs (AMD EPYC).", "Together these used 318 vCPU-hours.", "These runs were for 3 cuts of its faces together."]}}